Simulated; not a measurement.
{"formula": "KPt2Se3", "space_group": "R-3m", "property": "band gap under pressure", "method": {"name": "r²SCAN+rVV10, from cells of slightly less and more volume with the shape and atoms relaxed, at 0 K", "program": "dft", "known_error": "In our tests of r²SCAN on nine mostly stiff crystals without moments, the gap's dE/d ln V was on average 1.0 eV from the measured one and its dE/dP 7 meV per GPa, though a soft crystal's error per GPa can be many times that."}, "notes": ["The slopes leave out spin–orbit coupling, which can change them.", "The remaining notes are on the crystal's structure and ground state.", "With spin–orbit coupling a gap in r²SCAN+rVV10 is usually too narrow, so it needn't be nearer the real one than the gap without."], "caution": "The crystal's structure or ground state is in some doubt; see the notes after the results.", "values": {"gap_slope_with_pressure_meV_per_GPa": -74.2, "gap_slope_with_log_volume_eV": 2.27, "least_direct_gap_slope_with_log_volume_eV": 2.27, "hydrostatic_bulk_modulus_GPa": 30.6}, "structure": {"cell": {"a": 7.38, "c": 18.988}, "sites": [["K", "6c", 0, 0, 0.2008], ["Pt", "3a", 0, 0, 0], ["Pt", "9e", 0.5, 0, 0], ["Se", "18h", 0.1626, 0.8374, 0.6003]], "relaxed_in": "r²SCAN+rVV10", "starting_structure": "a calculated one from the Materials Project"}, "ground_state": {"method": "r²SCAN+rVV10", "program": "dft", "energy_above_hull_meV_per_atom": 0, "band_gap_eV": 1.02, "band_gap_with_spin_orbit_eV": 0.89, "magnetic_order": "none"}, "notes_on_the_results": {"notes": ["With 2% less and more volume (steps of 0.02 in ln V), and the shape and atoms relaxed, the pressure changes by +0.66 and −0.57 GPa, which is a bulk modulus of 30.6 GPa. Each 1% of volume changes a by 0.13% and c by 0.73%.", "The r²SCAN+rVV10 gap changes by −48 meV when squeezed and by +43 meV when stretched, so dE/d ln V is 2.27 eV and dE/dP is −74.2 meV per GPa.", "The gap stays direct, so the least direct gap has nearly the same slope.", "The remaining notes are on the crystal's structure and ground state.", "At its size, the gap in r²SCAN+rVV10 is typically 20 to 40% too narrow, by our tests, and can be under half the real one."]}, "run_times": {"this_property": ["r²SCAN+rVV10 relaxation in a fixed cell, 5 runs (12 atoms, 5×5×5 k-mesh): from 8 s (1 step) to 14 s (3 steps) on 16 vCPUs (AMD EPYC), summing to 59 s.", "r²SCAN+rVV10 single point with band energies, 3 runs (12 atoms, 3×3×3 k-mesh, bands at 14 k-points): 10 s each on 4 vCPUs (AMD EPYC), summing to 30 s.", "Together these used 18 vCPU-minutes."]}}